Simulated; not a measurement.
{"formula": "ZrCl4", "space_group": "P2/c", "property": "refractive index and optical absorption", "method": {"name": "r²SCAN+rVV10 by independent particles, moved to HSE06's gap, without excitons, local fields, phonons or spin–orbit coupling", "program": "dft", "known_error": "In our tests on 54 crystals with direct gaps over 1.2 eV, it missed the refractive index measured below the gap by 3% on average, while Abbe numbers were about a quarter too high, and absorption near the edge was often only half the measured."}, "notes": ["Local fields would lower the index and the absorption most for light polarised perpendicular to its chains.", "The onsets rest on HSE06's gap, which is too narrow in such halides, and leave out excitons, which lower a real edge and so take back part of that error. In our tests on five, that gap lay from 1.5 eV under the measured edge of absorption to 0.3 above it.", "Coordinates of k are in the reciprocal axes of the conventional cell.", "The remaining notes are on the crystal's structure and ground state.", "The gap of a halide in r²SCAN+rVV10 is typically 25 to 35% too narrow, by our tests."], "structure": {"cell": {"a": 6.307, "b": 7.341, "c": 6.214, "beta": 109.05}, "sites": [["Zr", "2e", 0, 0.1672, 0.25], ["Cl", "4g", 0.2306, 0.1093, 0.9973], ["Cl", "4g", 0.2572, 0.3684, 0.4852]], "relaxed_in": "r²SCAN+rVV10", "starting_structure": "a measured one from the Crystallography Open Database"}, "values": {"refractive_index_at_long_wavelengths": 1.9, "electronic_permittivity": 3.62, "refractive_index_at_589_nm": 1.95, "refractive_index_at_589_nm_by_polarisation": {"at 35° from c": 1.91, "along b": 1.94, "at 54° from a": 2.01}, "birefringence_at_long_wavelengths": 0.089, "birefringence_at_589_nm": 0.103, "abbe_number": 24, "onset_of_direct_absorption_at_1_per_μm_eV": 4.89, "onset_above_band_gap_eV": 0.11, "onset_of_direct_absorption_at_10_per_μm_eV": 5.05, "direct_absorption_at_589_nm_per_μm": 0, "efficiency_of_an_ideal_solar_cell_0.5_μm_thick_by_direct_absorption_percent": 0.0}, "ground_state": {"method": "r²SCAN+rVV10", "program": "dft", "energy_above_hull_meV_per_atom": 0, "magnetic_order": "none"}, "notes_on_the_results": {"notes": ["Every transition is moved up by 0.87 eV, which makes the least direct gap 4.81 eV, as in HSE06. The band gap in HSE06 is 4.78 eV, and without phonons nothing is absorbed between the two.", "The transition across r²SCAN+rVV10's least direct gap, at a point near k = (0.36, 0, −0.44), is weak: its Kane energy 2|p|²/m is 0.06 eV, as a mean over polarisations. The first transition at that point whose mean Kane energy is 1 eV or more lies 0.85 eV higher.", "Some polarisation reaches 1 per μm at 4.85 eV, and at 4.97 eV all of them do, a spread of 0.12 eV. The first polarisation lies nearly perpendicular to the bc plane and the last at 22° from c, 76° apart.", "Up to 12 eV, the mean ε₂, smoothed, has peaks of 6.2 at 5.8 eV and 4.7 at 8.4 eV."]}, "run_times": {"this_property": ["HSE06 single point with band energies (10 atoms, 3×3×3 k-mesh, bands at 11 k-points): 18 s on 16 vCPUs (Intel Xeon).", "r²SCAN+rVV10 single point with independent-particle optics, 2 runs (10 atoms, 60 k-points): 21 s (1 k-point for the optics, 35 empty bands) and 2.4 min (59 empty bands) on 4 vCPUs (AMD EPYC).", "Together these used 16 vCPU-minutes."]}}